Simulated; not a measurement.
{"defect": "a vacancy of O", "passivant": "F", "place": "0.5 Å into the amorphous InGaZnO₄ from interface 2, amorphous InGaZnO₄ over amorphous SiO₂", "stack": "amorphous SiO₂ on amorphous InGaZnO₄ (model 2)", "series": ["the passivants of one O vacancy (at O101, a vacancy of O) in a stack of amorphous SiO₂ on amorphous InGaZnO₄ (model 2), by the passivant", "F at the O vacancy of amorphous SiO₂ in a stack of amorphous SiO₂ on amorphous InGaZnO₄ (model 2), by its depth at interface 2, amorphous InGaZnO₄ over amorphous SiO₂"], "model": "The clean cell has 245 atoms and is 11.0 × 11.0 Å in the plane. It repeats 14 Å of amorphous InGaZnO₄ and 13 Å of amorphous SiO₂, with no vacuum. The periodic stack has 14 Å of amorphous InGaZnO₄ and 13 Å of amorphous SiO₂, with two abrupt interfaces and no hydrogen. Both glasses were melted and quenched together, with walls to keep their cations from mixing, on the learned potential NEP89, and then annealed on the learned potential PET-MAD, while a restraint kept the layers from polarising along the normal. This one was chosen from 8 that r²SCAN relaxed, by their energies, gaps, built-in fields and odd coordinations. r²SCAN aged it by keeping whichever of 280 local disturbances lowered it, and relaxed its atoms and its period at a fixed area. It is one model of many possible local structures.", "method": "Plane-wave PAW DFT in our DFT code, with waves that fade out about a cutoff of 510 eV and end at 561, the one k-point (¼, ¼, ¼) and 0.01 eV of Gaussian smearing. The meta-GGA r²SCAN and the screened hybrid HSE06 each relaxed all the atoms, at a fixed lattice. The learned potential PET-MAD, which knows no charge, relaxed 46 starts of the bare defect and 44 with the passivant, and proposed their forms. Rough neutral single points, and then the relaxed states' orbitals, suggested which charges could be stable with the Fermi level between about -0.7 and 4.2 eV on HSE06's scale below. No charge past ±4 was tried, nor past ±2 in a cell that differs from the clean one only by an O atom or an added H. r²SCAN relaxed the likeliest forms, and any that were built by rule, with the charge +2, +1 or 0 when bare and +1 or 0 with the passivant. In each charge that the bare defect or the passivated one held, it also relaxed any new form among the lowest two that another learned potential found from those forms and 32 or more distortions. For the bare and the passivated defect that search had two rounds, whose starts and forms are counted together, repeats included. The second had more and other distortions, and handed up to twice as many forms to r²SCAN. HSE06 relaxed the lowest of them, and further starts. Each charge's lowest state was then solved again with a free spin and a search for lower electronic states. A charge counts only if it stays at the defect, and its periodic images are removed by this study's own solution of Komsa and Pasquarello's model for layered dielectrics. The single points are only of the charges that HSE06 holds. So small a cell can't show a shallow level. A layer's band edges are calculated apart, in the same functional on a k-mesh, and lined up by the potential at its inner atoms. They are the bulk material's, and lack a thin layer's confinement, though a monolayer's are those of the lone sheet. A crystal's have r²SCAN's shift from spin–orbit coupling, which nothing else has, and a glass's lie in the tails of its bands. No energy has vibrations or temperature.", "known_errors": "Against 10 measured activation energies of H₂'s reaction with dangling bonds and of the H's loss, with zero-point terms, HSE06 was 0.35 eV off on average (16% of their size). That missed our marks, but beat predicting no change between like cases. The others' mean misses were: HISS 0.36 eV (17%), r²SCAN 0.39 eV (18%). At the Si and Ge of a channel, its barriers counted from H₂ in the gas were on average 0.33 eV too low (21%), and its energies to free an H atom 0.48 eV too high (18%). Some of the measured barriers count from H₂ dissolved in the oxide, which could move that first error by 0.1 eV (6%) either way. Those are all in Si, SiGe, SiC or SiO₂, and no other material's, passivant's or step's energy was checked. r²SCAN's anharmonic X–H stretches were on average 2.6% from 12 measured ones, some of them on free surfaces. That failed our check, as it did no better between like cases than predicting no change. Against 10 measured levels of dangling bonds at Si and SiC under SiO₂, HSE06 was 0.58 eV off on average (28% of the gap). That failed our check, as it did no better between like cases than predicting no change. On Si its +1/0 levels were on average 0.31 eV too low (28%), and its 0/−1 levels 0.13 eV too high (12%). On SiC those of a C adatom over a second-layer C, which may not be the measured centre, were 2.01 eV too high (62%). Against 46 measured levels of main-group defects in bulk crystals, placed in the middle of such stacks' channels, HSE06 gave a value for 43, and was 0.13 eV off on average (7% of the gap). That missed our marks, but beat predicting no change between like cases. Against 24 measured levels of transition metals placed likewise, HSE06 was 0.18 eV off on average (13% of the gap). That passed our check. Against 9 measured levels in insulators, which are less surely assigned, HSE06 gave a value for 7, and was 0.54 eV off on average (8% of the insulator's calculated gap), mostly too low. That missed our marks, but beat predicting no change between like cases. Against 36 measured valence offsets at insulators, HSE06 was 0.73 eV off on average (36% of their size), mostly too low. That missed our marks, but beat predicting no change between like cases. HSE06's isotropic hyperfine couplings were a median of 22% from 9 measured ones. That missed our marks, but beat predicting no change between like cases. This stack's HSE06 barrier for holes from amorphous InGaZnO₄ into amorphous SiO₂, as a mean over its interfaces, is 0.48 eV (30%) under one laboratory's measurement. A 4×4 k-mesh moved r²SCAN's formation energies of seven defects by up to 0.03 eV (about 1%) in a stack on Si that is 12 Å wide, and a Si vacancy's by 0.18 eV (about 5%) in one of 11 Å. The search for forms had one round unless the method says two, and it can miss a lower one, above all in a glass. After one round, a harder search put some charge over 0.1 eV lower in r²SCAN in 18 of 70 random defects, by 0.55 eV on average (19% of those formation energies) and up to 1.3. After two, a third round did so in 8 of 50 others, by 0.47 eV on average (23% of those formation energies) and up to 1.0. A state with fewer than two unpaired electrons had our DFT code's light search for lower electronic states, and its standard one lowered none of 180 such states. In 139 defects, VASP's r²SCAN levels on the same structures differed by 0.02 eV on average (0.8% of the first layer's HSE06 gap). In 73 cases drawn at random, a wider search from another seed found a passivated form over 0.1 eV lower in r²SCAN for 21, by up to 3.44 eV (74% of its binding energy). In 69 cases, VASP's r²SCAN binding energy on the same structures differed by 0.03 eV on average (0.5%).", "notes": ["The lone interstitial: In HSE06's charge 0 it brings the new bond Si155–F246. In HSE06's charge −1 it brings the new bond Si150–F246.", "Where a charge has rebonded, that goes into its binding and reaction energies too.", "Bare: In HSE06's charge +2 every held start rebonded, so that the defect left the site at which it was made, or spread into the glass. A level to a charge that stayed includes that rearrangement, which needn't be undone when the carrier returns.", "Bare: No vacancy was annealed. An ionic glass can close up around an ionised one, so charge +2 may reach lower forms, which would raise its levels. In two bulk cells of amorphous IGZO, anneals gained 0.5 to 0.9 eV, though much of that may have been the glass's own ageing.", "Bare: A level within about 1 eV of an edge of amorphous InGaZnO₄ may be that of a carrier which the glass traps by itself, beside the defect.", "Bare: At a level outside the gap of amorphous InGaZnO₄, one of the two charges would in time give its carrier to those bands. It stays at the defect here, since this thin cell's gap is wider or its own atoms hold it.", "With the passivant: Other charges were tried only in r²SCAN, which gave none that HSE06 took up. This cell can't show a shallow level.", "Bare: In HSE06's charge +2 the atoms that have moved or rebonded reach nearly or right across the cell, so that form may need its own periodic images. "], "conventions": "Edges, levels and orbitals count from each functional's own valence edge of amorphous InGaZnO₄, where that layer comes nearest to the bare defect, though a lone interstitial inside that layer counts from the edge at its own place. A built-in field makes that edge vary with depth, which moves any energy that changes the charge. A binding energy is what it takes to remove the passivant, and a reaction energy is negative where passivation gives energy off. An energy at an edge or at mid-gap has the Fermi level there in amorphous InGaZnO₄, and each defect in its lowest held charge. Atoms keep their numbers in the clean stack, added ones follow those, and z runs across the layers. Each near atom is at its periodic image nearest the defect, so a bond may cross the cell's edge. An IAO charge is an atom's charge in our DFT code's intrinsic atomic orbitals.", "band_edges_eV": {"HSE06": {"amorphous InGaZnO₄": {"valence": 0.0, "conduction": 2.62}, "amorphous SiO₂": {"valence": -0.73, "conduction": 6.74}}, "HISS": {"amorphous InGaZnO₄": {"valence": 0.0, "conduction": 3.55}, "amorphous SiO₂": {"conduction": 7.67}}, "TASK": {"amorphous InGaZnO₄": {"valence": 0.0, "conduction": 2.47}, "amorphous SiO₂": {"valence": -0.93, "conduction": 7.56}}, "r²SCAN": {"amorphous InGaZnO₄": {"valence": 0.0, "conduction": 1.51}, "amorphous SiO₂": {"valence": -0.71, "conduction": 5.66}}}, "binding_energy_eV": {"against a free F atom": {"with both in charge +1": {"HSE06": 6.72, "HISS": 6.94, "r²SCAN": 6.85}, "at the valence edge": {"HSE06": 2.2, "r²SCAN": 3.35}, "at mid-gap": {"HSE06": 3.52, "HISS": 3.66, "r²SCAN": 4.1}, "at the conduction edge": {"HSE06": 4.83, "HISS": 5.44, "r²SCAN": 4.86}}, "against interstitial F, as found at one place 5.4 Å into the amorphous SiO₂": {"at the valence edge, where HSE06 gives that the charge 0": {"r²SCAN": 1.7}, "at mid-gap, where HSE06 gives that the charge 0": {"HSE06": 2.18, "r²SCAN": 2.46}, "at the conduction edge, where HSE06 gives that the charge −1": {"HSE06": 2.88, "r²SCAN": 2.9}}}, "reaction_energy_at_mid-gap_eV": {"exchanging atoms with F₂ molecules": {"HSE06": -2.74, "HISS": -3.01, "r²SCAN": -3.25}}, "effect on the gap of amorphous InGaZnO₄": {"bare, it has the charge +2 across the gap, as a fixed charge or an ionised donor; with the passivant, it has the charge +1 across the gap, as a fixed charge or an ionised donor": ["HSE06", "HISS", "r²SCAN"]}, "lowest_held_charges_as_the_Fermi_level_rises_through_that_gap": {"bare": {"HSE06": ["+2"], "HISS": ["+2"], "TASK": ["+2", "0"], "r²SCAN": ["+2"]}, "passivated": {"HSE06": ["+1"], "HISS": ["+1"], "r²SCAN": ["+1"]}}, "charge_transition_levels_eV": {"bare": {"+2/+1, which are never the lowest together in HSE06": {"HSE06": 4.51, "HISS": 5.05, "TASK": 3.73, "r²SCAN": 3.5}, "+2/0": {"HSE06": 3.15, "HISS": 3.67, "TASK": 2.37, "r²SCAN": 2.31}, "+1/0, which are never the lowest together in HSE06": {"HSE06": 1.79, "HISS": 2.29, "TASK": 1.01, "r²SCAN": 1.12}}, "passivated": "No deep level was found."}, "agreement_of_the_functionals": {"spread_of_the_binding_energy_at_mid-gap": "0.58 eV, or 16% of HSE06's binding energy", "all_give_the_reaction_with_the_elements_one_sign": true, "all_give_one_effect_on_the_gap": true}, "bare_at_mid-gap_in_HSE06": [{"charge": "+2", "net_spin_moment_mu_B": 0, "atoms": [{"atom": "Si161", "bonds_angstrom": {"O201": 1.609, "O137": 1.632, "O100": 1.642, "O223": 1.649}, "bond_angles_degrees": [107.4, 107.6, 108.2, 109.7, 111.0, 112.8], "iao_charge": 1.78, "iao_charge_in_the_clean_stack": 1.76}, {"atom": "In31", "bonds_angstrom": {"O124": 2.099, "O227": 2.11, "O217": 2.124, "O68": 2.124, "O206": 2.361, "O196": 2.446}, "iao_charge": 1.23, "iao_charge_in_the_clean_stack": 1.27}, {"atom": "In39", "bonds_angstrom": {"O236": 2.05, "O70": 2.104, "O84": 2.126, "O231": 2.214, "O68": 2.233}, "iao_charge": 1.23, "iao_charge_in_the_clean_stack": 1.23}, {"atom": "O100", "bonds_angstrom": {"Si161": 1.642, "Si162": 1.645}, "bond_angles_degrees": [148.3], "iao_charge": -0.92, "iao_charge_in_the_clean_stack": -0.93}, {"atom": "Zn53", "bonds_angstrom": {"O135": 1.9, "O227": 2.002, "O73": 2.035, "O139": 2.264}, "bond_angles_degrees": [89.2, 93.7, 99.1, 109.3, 115.0, 141.4], "iao_charge": 1.54, "iao_charge_in_the_clean_stack": 1.53}, {"atom": "O68", "bonds_angstrom": {"Ga2": 1.959, "In31": 2.124, "In39": 2.233}, "bond_angles_degrees": [85.2, 123.4, 141.7], "iao_charge": -0.9, "iao_charge_in_the_clean_stack": -0.94}, {"atom": "Zn59", "bonds_angstrom": {"O71": 1.971, "O119": 1.981, "O86": 2.131, "O131": 2.252}, "bond_angles_degrees": [75.5, 109.1, 110.4, 112.8, 118.2, 126.3], "iao_charge": 1.53, "iao_charge_in_the_clean_stack": 1.53}, {"atom": "O109", "bonds_angstrom": {"Ga3": 1.868, "In25": 2.173, "In38": 2.185}, "bond_angles_degrees": [93.7, 122.1, 136.0], "iao_charge": -0.85, "iao_charge_in_the_clean_stack": -0.9}], "distances_across_the_defect_angstrom": {"In31–In39": 4.12, "Si161–In39": 4.2, "Si161–In31": 4.57}, "new_bonds_angstrom": {"In31–O196": 2.45, "In31–O206": 2.36, "In31–O227": 2.11, "Zn47–O70": 2.18, "Zn53–O139": 2.26, "Zn59–O131": 2.25, "O100–Si161": 1.64}, "broken_bonds_angstrom": {"In31–O100": 3.3, "Zn53–O68": 2.46, "Zn59–O109": 2.63}, "largest_move_of_a_host_atom_angstrom": {"within 5 Å": 2.03, "beyond": 1.37}, "included_correction_for_periodic_images_eV": 0.32}], "passivated_in_HSE06": [{"charge": "+1", "net_spin_moment_mu_B": 0, "atoms": [{"atom": "F246", "bonds_angstrom": {"Si161": 1.612}, "iao_charge": -0.5}], "new_bonds_angstrom": {"In31–O227": 2.25, "Si161–F246": 1.61}, "largest_move_of_a_host_atom_angstrom": {"within 5 Å": 0.51, "beyond": 0.19}, "included_correction_for_periodic_images_eV": 0.07, "near_atoms_angstrom": {"F246": [0.0, 0.0, 0.0], "Si161": [-0.86, -1.1, -0.81], "O137": [-0.2, -2.46, -0.23], "O223": [-2.39, -0.73, -0.42], "O100": [0.57, 1.75, -1.95], "In39": [0.88, -0.48, 2.51], "In31": [1.54, 2.23, -0.18], "O201": [-0.75, -1.12, -2.4], "O68": [1.88, 1.39, 1.77], "O236": [2.26, -1.52, 1.4], "O217": [-0.36, 3.03, 0.45], "Zn42": [1.9, -2.8, -0.11], "O124": [3.18, 1.07, -0.93], "Zn43": [3.51, -0.38, 0.35], "O231": [-0.32, 1.21, 3.38], "O70": [-0.53, -1.86, 3.1], "In21": [-1.33, 2.79, 2.3]}}], "higher_forms_with_the_passivant": {"charge +1": {"r²SCAN": [{"eV_higher": 0.36, "net_spin_moment_mu_B": 0, "new_bonds_angstrom": {"In31–O198": 2.29, "In31–O227": 2.26, "In39–F246": 2.26, "O100–Si161": 1.78, "Si161–F246": 1.84}, "broken_bonds_angstrom": {"In31–O100": 2.56}}, {"eV_higher": 0.7, "net_spin_moment_mu_B": 0, "new_bonds_angstrom": {"In26–O236": 2.31, "In31–O198": 2.25, "In31–O227": 2.13, "In35–O69": 2.45, "In39–O137": 2.26, "O100–Si161": 1.63, "Si161–F246": 1.61}, "broken_bonds_angstrom": {"In31–O100": 3.21, "O137–Si161": 3.5}}]}}, "charges_tried_and_not_held_with_the_passivant": {"r²SCAN": {"0": "an electron lay in the stack's own empty states, wholly or in part"}}, "run_times": ["r²SCAN relaxation in our DFT code, 45 runs (244 to 246 atoms): 64 to 583 s each on 16 vCPUs (AMD EPYC, Intel Xeon).", "search of the defect's forms with the learned potential PET-MAD, 6 runs (244 to 246 atoms): 147 to 907 s each on 16 vCPUs (AMD EPYC, Intel Xeon).", "r²SCAN single point with a search for lower states in our DFT code, 7 runs (244 to 246 atoms): 119 to 246 s each on 16 vCPUs (AMD EPYC).", "r²SCAN rough single points on the proposed forms in our DFT code, 11 runs (244 to 246 atoms): 35 to 181 s each on 16 vCPUs (AMD EPYC, Intel Xeon).", "relaxations with a learned potential, and not DFT, 12 runs (244 to 246 atoms): 7 to 22 s each on one shared H100.", "HSE06 relaxation in our DFT code (245 atoms): 499 s on 16 vCPUs (AMD EPYC).", "HSE06 single point with a search for lower states in our DFT code, 4 runs (244 to 246 atoms): 36 to 54 s each on one H200.", "HSE06 relaxation in our DFT code, 6 runs (244 to 246 atoms): 19 to 36 s each on one H200.", "HSE06 relaxation in our DFT code (244 atoms): 18 s on one H100.", "HSE06 single point with a search for lower states in our DFT code, 3 runs (244 to 245 atoms): 36 to 38 s each on one H100.", "HISS single point with a search for lower states in our DFT code, 2 runs (244 atoms): 55 to 57 s each on one H100.", "HISS single point with a search for lower states in our DFT code, 3 runs (244 to 245 atoms): 61 to 75 s each on one H200.", "TASK single point with a search for lower states in our DFT code, 4 runs (244 to 245 atoms): 170 to 252 s each on 16 vCPUs (AMD EPYC)."]}